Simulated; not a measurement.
{"conductor": "Mo (bcc)", "grain_boundary": "asymmetric 52.2° boundary (3 -4 0)/(2 -11 10) (Σ75)", "guest": "H", "series": ["One H atom in each repeat of the asymmetric 52.2° boundary (3 -4 0)/(2 -11 10) (Σ75) of Mo (bcc)"], "method_of_the_energies": "Plane-wave PAW DFT in our DFT code, at 0 K, without vibrations or spin–orbit coupling. The periodic cell has 296 atoms, and two boundaries about 16 Å apart, which an inversion makes alike. r²SCAN relaxed its atoms (to 0.015 eV/Å, on a coarser mesh, and without the program's test for saddles) and its third vector. The energies are single points on a mesh of 14 k-points in the whole zone, in a single layer along the normal, with a Gaussian smearing of 0.15 eV extrapolated to none, and with the search for lower electronic states on. Those in PBEsol and RPBE are on r²SCAN's structures, scaled evenly to each method's own bulk volume. The plane waves fade out smoothly around 540 eV in r²SCAN, 510 eV in PBEsol and 510 eV in RPBE. The segregation energy is the cost of moving the guest to the boundary from the perfect crystal, so a negative one favours the boundary. In the perfect crystal the guest has the lowest of 2 forms that r²SCAN relaxed, in holes that a learned potential proposed or in an atom's place. That cell is fixed, and has 144 sites and 64 k-points. Any of the host's atoms that are gained or lost count at the bulk's energy. The clean boundary has the same cutoffs and k-points.", "method_of_the_resistance": "Landauer transmission at zero bias between two semi-infinite perfect crystals, from plane-wave PAW DFT in our DFT code, in r²SCAN, PBEsol and LAK (the meta-GGA of Lebeda, Aschebrock and Kümmel), all on one structure. The junction's potential comes from a slab of 437 atoms, with about 15 Å or more of each crystal, k-points that span 38 Å or more, a Gaussian smearing of 0.1 eV and no search for lower electronic states. Each crystal's potential comes from a bulk run of its own. The plane waves fade out smoothly around 540 eV in r²SCAN, 510 eV in PBEsol and 570 eV in LAK. The conductance per area, G, is averaged over the electrons' energies at 300 K, with the atoms at rest, and is summed over 32 inequivalent k-points in r²SCAN, on a fixed mesh of 10×6. With G₁ and G₂ the perfect crystals' ballistic conductances, the specific resistance is 1/G − (1/G₁ + 1/G₂)/2, a formula that takes the arriving electrons' directions to be randomised. 1 fΩ m² is 10⁻¹⁵ Ω m². The junction is one boundary of the periodic cell, cut midway to the next on each side, and not relaxed again. The program's second, refined self-consistent run was left out.", "structure_found_by": "The clean boundary is the lowest that r²SCAN relaxed after a search on learned potentials. The learned potential PET-MAD relaxed one H atom in each of 250 of the boundary's holes, which gave 210 unlike sites that lie within 4 Å of its plane and beside a disturbed atom. This series takes that potential's three lowest, and others spread evenly over its ranks. This one was number 3 from the lowest, and r²SCAN relaxed it, with no annealing. The guests repeat with the cell.", "tests": "For three lone O and C atoms at such boundaries in Ru and Cu, finer meshes at the boundary changed the segregation energy by at most 0.025 eV (2.5%). A finer sum over k-points, with 15 Å of each crystal in place of 11, changed the added resistance by at most 3% of itself. Thicker grains weren't tested with a guest. Without one, grains about 1.7 times as thick changed the resistance by 7% in MoSi2, by 4% in Cu and by under 2% in seven other conductors. On 15 ordered grain boundaries in 11 conductors, 25 Å of each crystal in the slab changed the resistance by at most 0.5%. As a second code, SIESTA with TBtrans repeated 21 of our smaller general boundaries and faults in PBEsol, on the same structures and by the same formula. Of those, 9 had guests, and all were drawn at random. Our DFT code's whole resistance differed from SIESTA's by a median 0.9%, and by at most 19%.", "lab_check": "We found no usable measurement of what a known amount of an impurity adds to a boundary's resistance. On elemental metals' clean boundaries this method missed its lab check, as in earlier studies, since real polycrystals resisted up to several times as much. These energies haven't been compared with measurements.", "geometry": {"chosen": "At random, from the boundaries with unlike planes on the two sides that fit a small periodic cell, are turned by over 15° and lie over 10° from a symmetric one, leaving out those near Σ3 to Σ11. It stands for a general boundary, but isn't a draw from a real film's.", "lower grain": {"plane": "(3 -4 0)", "along_x": "[0 0 -1]"}, "upper grain": {"plane": "(2 -11 10)", "along_x": "[-1 -2 -2]"}, "disorientation_deg": 52.2, "that_smallest_equivalent_rotation's_axis_from_the_boundary's_normal_deg": 90, "sigma": 75, "largest_strain_of_either_grain_in_the_plane_percent": 0.0, "r²SCAN_lattice_constants_A": [3.151, 3.151, 3.151]}, "guests_per_nm2": 0.67, "segregation_energy_eV": {"r²SCAN": -0.89, "PBEsol": -0.93, "RPBE": -0.84}, "resistance": {"r²SCAN": {"specific_resistance_fOhm_m2": 0.95, "conductance_per_fOhm_m2": 0.5558, "perfect_crystal's_ballistic_conductance_per_fOhm_m2": {"lower grain": 1.19, "upper grain": 1.17}, "percent_of_channels_reflected": {"lower grain": 53.2, "upper grain": 52.4}, "percent_that_must_reflect_for_want_of_a_channel_at_the_same_wavevector_of_this_cell": {"lower grain": 6.0, "upper grain": 4.0}, "change_in_the_resistance_on_every_other_k_point_percent": -0.3}, "PBEsol": {"specific_resistance_fOhm_m2": 0.912, "conductance_per_fOhm_m2": 0.5766, "perfect_crystal's_ballistic_conductance_per_fOhm_m2": {"lower grain": 1.22, "upper grain": 1.21}, "percent_of_channels_reflected": {"lower grain": 52.9, "upper grain": 52.2}, "percent_that_must_reflect_for_want_of_a_channel_at_the_same_wavevector_of_this_cell": {"lower grain": 5.0, "upper grain": 4.0}, "change_in_the_resistance_on_every_other_k_point_percent": -0.1}, "LAK": {"specific_resistance_fOhm_m2": 1.0, "conductance_per_fOhm_m2": 0.5308, "perfect_crystal's_ballistic_conductance_per_fOhm_m2": {"lower grain": 1.15, "upper grain": 1.13}, "percent_of_channels_reflected": {"lower grain": 53.7, "upper grain": 52.9}, "percent_that_must_reflect_for_want_of_a_channel_at_the_same_wavevector_of_this_cell": {"lower grain": 6.0, "upper grain": 4.0}, "change_in_the_resistance_on_every_other_k_point_percent": -0.1}}, "its_range_across_methods_as_percent_of_their_mean": 9.6, "resistivity_that_one_such_boundary_across_a_line_every_10_nm_would_add_uOhm_cm": {"r²SCAN": 9.5, "PBEsol": 9.12, "LAK": 10.0}, "the_clean_boundary": {"r²SCAN_energy_J_m2": 2.03, "specific_resistance_fOhm_m2": {"r²SCAN": 0.945, "PBEsol": 0.906, "LAK": 0.999}}, "added_resistance": {"fOhm_m2": {"r²SCAN": 0.006, "PBEsol": 0.006, "LAK": 0.005}, "as_percent_of_the_clean": {"r²SCAN": 0.6, "PBEsol": 0.6, "LAK": 0.5}, "agreement": "It's within our margin of 1.5% in every method.", "fOhm_m2_on_every_other_k_point": {"r²SCAN": 0.006, "PBEsol": 0.005, "LAK": 0.007}}, "the_boundary": {"about": "In r²SCAN, against the perfect crystal with as many atoms. An atom is disturbed if its dozen or so nearest neighbours lie, as a root mean square, over 0.27 Å from their places on either side. Those counts, the distances and the holes are of the host's atoms alone. A guest's neighbours reach to 1.25 times its shortest bond to another element, allowing for the atoms' sizes.", "guests": [{"height_over_the_boundary's_plane_A": 1.0, "neighbours_A": [["Mo", 1.93], ["Mo", 2.02], ["Mo", 2.04]], "Voronoi_volume_A3": 12.3, "Bader_charge_e": -0.44}], "the_guest_in_the_bulk": {"sort": "an added atom", "neighbours_A": [["Mo", 1.83], ["Mo", 1.83], ["Mo", 1.83], ["Mo", 1.84]], "Voronoi_volume_A3": 8.8, "Bader_charge_e": -0.56}, "farthest_that_a_host_atom_moved_A": 0.05, "with_the_guests": {"repeat's_area_A2": 148.9, "excess_volume_A3_per_A2": 0.24, "disturbed_atoms_per_nm2": 31.6, "thickness_of_their_layer_A": 5.3, "change_in_pairs_within_3.8_A_per_nm2": {"Mo–Mo": -8.1}, "shortest_distances_A": {"Mo–Mo": {"here": 2.39, "in_the_bulk": 2.73}}, "roomiest_hole's_distance_to_its_atoms_A": {"here": 2.26, "in_the_bulk": 1.76}}, "clean": {"repeat's_area_A2": 148.9, "excess_volume_A3_per_A2": 0.23, "disturbed_atoms_per_nm2": 31.6, "thickness_of_their_layer_A": 5.2, "change_in_pairs_within_3.8_A_per_nm2": {"Mo–Mo": -7.4}, "shortest_distances_A": {"Mo–Mo": {"here": 2.39, "in_the_bulk": 2.73}}, "roomiest_hole's_distance_to_its_atoms_A": {"here": 2.23, "in_the_bulk": 1.76}}}, "structure": {"repeat_in_the_plane_A": [[9.4523, 0.0, 0.0], [-3.1508, 15.7539, 0.0]], "lower_crystal": {"fills_the_heights_below_A": -0.158, "vectors_A": [[-3.1508, 0.0, 0.0], [0.0, -15.7539, 0.0], [1.5754, -2.2055, 0.3151]], "atoms_A": [["Mo", 4.726, 7.877, 0.0]]}, "atoms_between_A": [["Mo", 4.726, 7.878, -0.005], ["Mo", -1.575, 7.877, 0.0], ["Mo", 1.575, 7.876, 0.005], ["Mo", 6.328, 5.671, 0.302], ["Mo", 3.179, 5.676, 0.302], ["Mo", 0.031, 5.671, 0.308], ["Mo", 1.614, 3.466, 0.609], ["Mo", 4.763, 3.465, 0.612], ["Mo", 7.913, 3.463, 0.618], ["Mo", 3.171, 1.252, 0.93], ["Mo", 0.013, 1.251, 0.933], ["Mo", 6.312, 1.251, 0.933], ["Mo", -1.594, 14.808, 1.268], ["Mo", 4.701, 14.809, 1.274], ["Mo", 1.553, 14.809, 1.284], ["Mo", 6.254, 12.621, 1.587], ["Mo", -0.043, 12.623, 1.59], ["Mo", 3.102, 12.615, 1.601], ["Mo", -1.621, 10.402, 1.888], ["Mo", 4.683, 10.407, 1.902], ["Mo", 1.537, 10.404, 1.909], ["Mo", 0.004, 8.178, 2.201], ["Mo", 6.287, 8.178, 2.204], ["Mo", 3.152, 8.179, 2.217], ["Mo", 7.919, 5.982, 2.525], ["Mo", 4.765, 5.989, 2.527], ["Mo", 1.617, 5.975, 2.533], ["Mo", 3.214, 3.804, 2.797], ["Mo", 6.363, 3.803, 2.803], ["Mo", 0.06, 3.796, 2.805], ["Mo", 1.621, 1.564, 3.088], ["Mo", 4.771, 1.564, 3.113], ["Mo", 7.906, 1.554, 3.116], ["Mo", 6.253, 15.108, 3.495], ["Mo", -0.042, 15.106, 3.523], ["Mo", 3.093, 15.11, 3.53], ["Mo", -1.657, 12.946, 3.795], ["Mo", 4.641, 12.962, 3.809], ["Mo", 1.489, 12.973, 3.836], ["Mo", -0.085, 10.754, 4.056], ["Mo", 6.209, 10.747, 4.064], ["Mo", 3.066, 10.722, 4.09], ["Mo", -1.609, 8.473, 4.343], ["Mo", 1.609, 8.454, 4.404], ["Mo", 4.703, 8.484, 4.421], ["Mo", 6.4, 6.252, 4.771], ["Mo", 3.241, 6.27, 4.786], ["Mo", 0.09, 6.242, 4.807], ["Mo", 4.866, 4.125, 5.008], ["Mo", 8.018, 4.108, 5.026], ["Mo", 1.718, 4.095, 5.026], ["Mo", 0.136, 1.88, 5.164], ["Mo", 3.283, 1.893, 5.177], ["Mo", 6.41, 1.896, 5.203], ["Mo", -1.738, 15.408, 5.73], ["Mo", 4.507, 15.368, 5.857], ["Mo", 1.378, 15.39, 6.034], ["Mo", 6.103, 13.317, 6.102], ["Mo", 2.902, 13.233, 6.113], ["Mo", -0.237, 13.255, 6.139], ["Mo", 1.391, 11.017, 6.202], ["Mo", 4.553, 11.105, 6.207], ["Mo", -1.783, 11.067, 6.208], ["Mo", -0.099, 8.785, 6.32], ["Mo", 6.264, 8.749, 6.445], ["Mo", 3.165, 8.75, 6.611], ["Mo", 4.945, 6.545, 7.128], ["Mo", -1.327, 6.585, 7.204], ["Mo", 8.217, 1.891, 7.216], ["Mo", 3.471, 4.295, 7.226], ["Mo", 1.788, 6.374, 7.238], ["Mo", 0.292, 4.167, 7.253], ["Mo", 1.987, 1.896, 7.265], ["Mo", 6.656, 4.402, 7.29], ["Mo", 5.127, 2.178, 7.332], ["Mo", 1.096, 8.798, 8.388], ["Mo", -1.599, 9.456, 8.429], ["Mo", 5.228, 10.172, 8.453], ["Mo", 2.652, 11.04, 8.454], ["Mo", 4.201, 13.216, 8.495], ["Mo", -0.039, 11.679, 8.498], ["Mo", 6.783, 12.379, 8.503], ["Mo", 1.493, 13.905, 8.586], ["Mo", -1.146, 14.679, 8.59], ["H", 4.519, 7.805, 8.673], ["Mo", 5.685, 15.395, 8.726], ["Mo", 6.174, 0.304, 8.933], ["Mo", 3.481, 1.012, 9.206], ["Mo", 0.718, 1.907, 9.395], ["Mo", 7.565, 2.707, 9.449], ["Mo", 2.289, 4.094, 9.54], ["Mo", 4.942, 3.384, 9.566], ["Mo", -0.312, 4.909, 9.656], ["Mo", 6.536, 5.596, 9.722], ["Mo", 3.944, 6.292, 9.724], ["Mo", 1.388, 6.96, 10.103], ["Mo", -1.204, 7.715, 10.197], ["Mo", 5.627, 8.415, 10.245], ["Mo", 3.053, 9.225, 10.425], ["Mo", 0.435, 10.006, 10.583], ["Mo", 7.266, 10.712, 10.639], ["Mo", 4.645, 11.452, 10.68], ["Mo", 2.014, 12.214, 10.752], ["Mo", -0.64, 12.933, 10.8], ["Mo", 6.193, 13.666, 10.862], ["Mo", 3.559, 14.391, 10.963], ["Mo", 0.903, 15.085, 11.094], ["Mo", 1.398, 0.068, 11.231], ["Mo", 8.195, 0.802, 11.34], ["Mo", 5.569, 1.532, 11.457], ["Mo", 2.923, 2.268, 11.591], ["Mo", 0.29, 3.032, 11.707], ["Mo", 7.115, 3.764, 11.795], ["Mo", 4.481, 4.5, 11.871], ["Mo", 1.885, 5.216, 11.993], ["Mo", -0.748, 5.954, 12.126], ["Mo", 6.097, 6.681, 12.202], ["Mo", 3.499, 7.428, 12.327], ["Mo", 0.885, 8.167, 12.476], ["Mo", -1.736, 8.911, 12.571], ["Mo", 5.125, 9.645, 12.667], ["Mo", 2.521, 10.394, 12.77], ["Mo", -0.117, 11.147, 12.877], ["Mo", 6.702, 11.885, 12.956], ["Mo", 4.081, 12.609, 13.04], ["Mo", 1.443, 13.339, 13.137], ["Mo", -1.198, 14.075, 13.235], ["Mo", 5.616, 14.798, 13.337], ["Mo", 2.977, 15.522, 13.446], ["Mo", 3.495, 0.503, 13.559], ["Mo", 0.849, 1.231, 13.668], ["Mo", 7.665, 1.964, 13.776], ["Mo", 5.04, 2.7, 13.882], ["Mo", 2.417, 3.438, 13.987], ["Mo", -0.212, 4.174, 14.094], ["Mo", 6.612, 4.909, 14.201], ["Mo", 4.006, 5.646, 14.301], ["Mo", 1.392, 6.382, 14.423], ["Mo", -1.232, 7.119, 14.533], ["Mo", 5.607, 7.862, 14.637], ["Mo", 3.004, 8.604, 14.748], ["Mo", 0.383, 9.346, 14.858], ["Mo", 7.208, 10.084, 14.965], ["Mo", 4.591, 10.824, 15.065], ["Mo", 1.97, 11.561, 15.168], ["Mo", -0.662, 12.294, 15.268], ["Mo", 6.159, 13.026, 15.369], ["Mo", 3.526, 13.758, 15.468], ["Mo", 0.892, 14.486, 15.573], ["Mo", -1.745, 15.214, 15.679]], "upper_crystal": {"fills_the_heights_above_A": 15.732, "vectors_A": [[-9.4523, 0.0, 0.0], [3.1508, -15.7539, 0.0], [-2.6256, 0.7352, 0.105]], "atoms_A": [["Mo", 1.405, -0.54, 15.679]]}}, "run_times": ["relaxations of the guest in the boundary's holes, on the learned potential PET-MAD (296 atoms): 1,130 s on 32 vCPUs (AMD EPYC).", "r²SCAN relaxation of the boundary with its guest, in our DFT code (296 atoms): 1,300 s on 32 vCPUs (AMD EPYC 9755).", "r²SCAN single points of the grains' perfect crystals, in our DFT code, 2 runs (1 atoms): 7 to 11 s each on one H200.", "r²SCAN relaxation of the clean boundary, in our DFT code (294 atoms): 13 s on one H200.", "relaxations of the guest in the perfect crystal's holes, on the learned potential PET-MAD (145 atoms): 51 s on 32 vCPUs (Intel Xeon).", "r²SCAN relaxation of the guest in the perfect crystal, in our DFT code, 2 runs (144 to 145 atoms): 21 to 32 s each on one H200.", "r²SCAN single point of the perfect supercell, in our DFT code, 2 runs (144 atoms): 8 to 79 s each on one H200.", "r²SCAN single point of the guest in the perfect crystal, in our DFT code (145 atoms): 84 s on one H200.", "PBEsol relaxation of the bulk, in our DFT code (1 atoms): 7 s on 16 vCPUs (AMD EPYC).", "PBEsol single point of the guest in the perfect crystal, in our DFT code (145 atoms): 65 s on one H200.", "PBEsol single point of the perfect supercell, in our DFT code (144 atoms): 38 s on one H200.", "RPBE relaxation of the bulk, in our DFT code (1 atoms): 9 s on 16 vCPUs (AMD EPYC).", "RPBE single point of the guest in the perfect crystal, in our DFT code (145 atoms): 60 s on one H200.", "RPBE single point of the perfect supercell, in our DFT code (144 atoms): 38 s on one H200.", "r²SCAN single point of the bicrystal with its guests, in our DFT code (296 atoms): 166 s on one H100.", "PBEsol single point of the bicrystal with its guests, in our DFT code (296 atoms): 92 s on one H100.", "PBEsol single points of the grains' perfect crystals, in our DFT code (1 atoms): 12 s on one H200.", "RPBE single point of the bicrystal with its guests, in our DFT code (296 atoms): 101 s on one H100.", "RPBE single points of the grains' perfect crystals, in our DFT code (1 atoms): 12 s on one H200.", "r²SCAN single point of the bicrystal, in our DFT code (294 atoms): 154 s on one H200.", "PBEsol single point of the bicrystal, in our DFT code (294 atoms): 83 s on one H200.", "RPBE single point of the bicrystal, in our DFT code (294 atoms): 97 s on one H100.", "r²SCAN transmission in our DFT code (437 atoms): 943 s on one H100.", "PBEsol transmission in our DFT code (437 atoms): 825 s on one H100.", "LAK transmission in our DFT code (437 atoms): 1,042 s on one H100.", "r²SCAN transmission in our DFT code (436 atoms): 521 s on one H200.", "PBEsol transmission in our DFT code (436 atoms): 451 s on one H200.", "LAK transmission in our DFT code (436 atoms): 591 s on one H200.", "r²SCAN relaxation of the boundary with its guests taken out again, in our DFT code (294 atoms): 319 s on 32 vCPUs (AMD EPYC)."]}